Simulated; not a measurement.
{"formula": "Be3Mn4Si3O12S", "space_group": "P-43n", "property": "band gap and magnetic moments under pressure", "method": {"name": "r²SCAN+U (U = 1.7 eV on Mn), from cells of slightly less and more volume with the shape and atoms relaxed, at 0 K", "program": "dft", "known_error": "In our tests of r²SCAN on nine mostly stiff crystals without moments, the gap's dE/d ln V was on average 1.0 eV from the measured one and its dE/dP 7 meV per GPa, though a soft crystal's error per GPa can be many times that, and those tests say nothing of a magnet's slopes."}, "notes": ["The remaining notes are on the crystal's structure and ground state.", "In our tests on oxides, the gap in r²SCAN with a U missed measured ones by 0.5 eV on average, and was about as often too wide as too narrow.", "r²SCAN+U can choose the wrong magnetic order, or give one to a crystal that really has none."], "values": {"gap_slope_with_pressure_meV_per_GPa": 11.7, "gap_slope_with_log_volume_eV": -1.41, "least_direct_gap_slope_with_log_volume_eV": -1.61, "log_moment_slope_with_log_volume": 0.07, "hydrostatic_bulk_modulus_GPa": 121}, "measured": ["Measured: bulk modulus 111 GPa (helvite, single crystal, single-crystal compression)."], "structure": {"cell": {"a": 8.296}, "sites": [["Be", "6c", 0.25, 0.5, 0], ["Mn", "8e", 0.171, 0.171, 0.171], ["Si", "6d", 0.25, 0, 0.5], ["O", "24i", 0.0828, 0.3589, 0.6414], ["S", "2a", 0, 0, 0]], "relaxed_in": "r²SCAN+U (U = 1.7 eV on Mn)", "starting_structure": "a calculated one from the Materials Project"}, "ground_state": {"method": "r²SCAN+U", "program": "dft", "energy_above_hull_meV_per_atom": 0, "band_gap_eV": 3.88, "magnetic_order": "antiferromagnetic"}, "notes_on_the_results": {"notes": ["With 2% less and more volume (steps of 0.02 in ln V), and the shape and atoms relaxed, in the same magnetic order, the pressure changes by +2.51 and −2.32 GPa, which is a bulk modulus of 121 GPa.", "The r²SCAN+U gap changes by +25 meV when squeezed and by −31 meV when stretched, so dE/d ln V is −1.41 eV and dE/dP is 11.7 meV per GPa.", "The least direct gap changes by +29 meV when squeezed and by −35 meV when stretched, so its dE/d ln V is −1.61 eV and its dE/dP is 13.3 meV per GPa.", "The integral of the spin density's size, which is 0.86 μB per atom, changes by −0.16% when squeezed and by +0.14% when stretched, so d ln m/d ln V is 0.07."]}, "run_times": {"this_property": ["r²SCAN+U relaxation in a fixed cell, 5 runs (46 atoms, 5×5×5 k-mesh, spin-polarised): from 95 s (2 steps) to 4.3 min (5 steps) on 16 vCPUs (AMD EPYC), summing to 14 min.", "r²SCAN+U single point with band energies, 3 runs (46 atoms, 5×5×5 k-mesh, bands at 36 k-points, spin-polarised): 97 to 99 s each on 16 vCPUs (AMD EPYC), summing to 4.9 min.", "Together these used 5.1 vCPU-hours."]}}